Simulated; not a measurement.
{"formula": "Li3Sc3ZrSe8", "space_group": "R-3m", "property": "band gap", "method": {"name": "HSE06, without phonons or spin–orbit coupling, but for the values that name the coupling", "program": "dft", "known_error": "In our tests on 150 semiconductors to which it gave 1 to 4 eV, HSE06 missed the measured gap by 0.3 eV on average, and was up to about 1 eV too narrow in ionic ones."}, "notes": ["The change that spin–orbit coupling makes to the gap is from HSE06 made self-consistent with it.", "In our tests on 16 gaps under 4 eV, HSE06 with the coupling was 0.2 eV narrower than measured on average, and it can be 1 eV narrower in an ionic crystal."], "values": {"band_gap_eV": 1.66, "gap_type": "direct", "valence_top_at": "Γ", "conduction_bottom_at": "Γ", "least_direct_gap_eV": 1.66, "band_gap_with_spin_orbit_eV": 1.5, "least_direct_gap_with_spin_orbit_eV": 1.5}, "structure": {"cell": {"a": 7.703, "c": 19.308}, "sites": [["Li", "9d", 0.5, 0, 0.5], ["Sc", "9e", 0.5, 0, 0], ["Zr", "3a", 0, 0, 0], ["Se", "6c", 0, 0, 0.253], ["Se", "18h", 0.1662, 0.8338, 0.0799]], "relaxed_in": "r²SCAN", "starting_structure": "a calculated one from the Alexandria database"}, "ground_state": {"method": "r²SCAN", "program": "dft", "energy_above_hull_meV_per_atom": 4, "band_gap_eV": 1.2, "magnetic_order": "none"}, "run_times": {"this_property": ["HSE06 single point (15 atoms, 4×4×4 k-mesh): 61 s on 16 vCPUs (Intel Xeon).", "r²SCAN+SOC single point with band energies (15 atoms, 25 k-points, with a search for the band edges over many further k-points): 11 s on 16 vCPUs (AMD EPYC).", "HSE06 single point with band energies (15 atoms, 3×3×3 k-mesh, bands at 2 k-points): 20 s on 16 vCPUs (AMD EPYC).", "HSE06+SOC single point (15 atoms, 3×3×3 k-mesh): 97 s on 16 vCPUs (AMD EPYC).", "Together these used 50 vCPU-minutes."]}}